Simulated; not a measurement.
{"formula": "BaSrTaN3", "space_group": "C2/c", "property": "large polarons", "method": {"name": "r²SCAN, by Fröhlich's model and Feynman's solution of it, from the band masses, the Born charges and the vibrations at Γ", "program": "dft", "known_error": "In our tests on six simple semiconductors and halides, the electrons' coupling lay within 20% of the value that follows from measurements in five (listed by Devreese, arXiv:cond-mat/0004497) and was half of it in CuCl (whose measured phonon we took from memory), and holes, edges of d or f bands and compounds of Pb, Bi or Po weren't tested."}, "notes": ["The values leave out spin–orbit coupling.", "The remaining notes are on the crystal's structure and ground state.", "The gap in r²SCAN is typically 20 to 30% too narrow, by our tests."], "structure": {"cell": {"a": 6.156, "b": 12.045, "c": 5.786, "beta": 101.03}, "sites": [["Ba", "4e", 0, 0.2472, 0.25], ["Sr", "4e", 0, 0.5787, 0.25], ["Ta", "4e", 0, 0.9491, 0.25], ["N", "4e", 0, 0.7885, 0.25], ["N", "8f", 0.2099, 0.0374, 0.4932]], "relaxed_in": "r²SCAN", "starting_structure": "a calculated one from the Alexandria database"}, "values": {"electron_frohlich_coupling": null, "electron_polaron_binding_meV": null, "electron_polaron_mass_m_e": null, "hole_frohlich_coupling": null, "hole_polaron_binding_meV": null, "hole_polaron_mass_m_e": null, "mean_longitudinal_polar_phonon_meV": null}, "ground_state": {"method": "r²SCAN", "program": "dft", "energy_above_hull_meV_per_atom": 56, "magnetic_order": "none"}, "notes_on_the_results": {"notes": ["A vibration at Γ is imaginary, at 71i cm⁻¹, so the crystal would distort. That vibration's kinetic energy is 63% N, 15% Sr, 12% Ta and 10% Ba. The model can't be solved with that vibration. ε∞, which doesn't depend on the vibrations, is 6.39."]}, "run_times": {"this_property": ["r²SCAN DFPT Γ-point phonons, permittivity and Born charges with their ground state (12 atoms, 80 k-points, further k-points of its own for the field's response): 38 s on 16 vCPUs (Intel Xeon).", "r²SCAN single point with band energies (12 atoms, 45 k-points, bands at 105 k-points): 5 s on 16 vCPUs (AMD EPYC).", "r²SCAN single point with band energies, 3 runs (12 atoms, 45 k-points): from 6 s (bands at 10 k-points) to 11 s (bands at 15 k-points) on 4 vCPUs (Intel Xeon), summing to 26 s.", "Together these used 13 vCPU-minutes."]}}